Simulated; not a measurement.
{"formula": "La5NSe4", "space_group": "I4/mmm", "property": "plasma frequency and Fermi velocity", "method": {"name": "r²SCAN+rVV10", "program": "The DFT code and BoltzTraP2 26.3.1", "known_error": "In our tests on 28 metals, its plasma frequencies missed the measured ones by 13% in the median and were mostly too high, most of all in the magnets Fe and FeSn, at 1.7 and 2.6 times the measured."}, "notes": ["BoltzTraP2 interpolated the bands from 106 irreducible k-points. The sums over the Fermi surface are at 300 K, without spin–orbit coupling. The plasma frequency is Drude's, unscreened. All electrons are taken to have one mean free path λ, which isn't calculated. Correlations that make electrons heavier are left out."], "values": {"plasma_frequency_eV": 3.81, "rms_fermi_velocity_1e5_m_per_s": 5.62, "resistivity_times_mean_free_path_1e-16_ohm_m2": 19.5, "lowest_plasma_frequency_eV": 2.71, "highest_plasma_frequency_eV": 4.25, "resistivity_times_mean_free_path_along_best_axis_1e-16_ohm_m2": 15.7, "resistivity_times_mean_free_path_along_worst_axis_1e-16_ohm_m2": 38.2}, "structure": {"cell": {"a": 4.22, "c": 29.685}, "sites": [["La", "2a", 0, 0, 0], ["La", "4e", 0, 0, 0.202], ["La", "4e", 0, 0, 0.418], ["N", "2b", 0, 0, 0.5], ["Se", "4e", 0, 0, 0.0996], ["Se", "4e", 0, 0, 0.306]], "relaxed_in": "r²SCAN+rVV10", "starting_structure": "a calculated one from the Alexandria database"}, "ground_state": {"method": "r²SCAN+rVV10", "program": "dft", "energy_above_hull_meV_per_atom": 83, "magnetic_order": "none"}, "notes_on_the_results": {"notes": ["The plasma frequency is 4.25 eV in the ab plane and 2.71 along c, with a root mean square of 3.81. On their own k-mesh, these sums have 0.46 states per eV and atom at the Fermi level.", "The resistivity times λ is 15.7 × 10⁻¹⁶ Ω m² in the ab plane and 38.2 along c, with a harmonic mean of 19.5."]}, "run_times": {"this_property": ["r²SCAN+rVV10 single point with band energies, 3 runs (10 atoms, 200 k-points): from 9 s (bands at 40 k-points) to 23 s (bands at 320 k-points) on 16 vCPUs (AMD EPYC), summing to 45 s.", "BoltzTraP2, band interpolation and Boltzmann transport, 2 runs (10 atoms, 5 bands): 3 s (40 irreducible k-points) and 3 s (106 irreducible k-points) on 4 vCPUs (AMD EPYC).", "Together these used 12 vCPU-minutes."]}}